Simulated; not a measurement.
{"material": "amorphous Sn₇₇Zr₂₃ oxide", "nominal_atomic_percent": {"O": 66.67, "Sn": 25.67, "Zr": 7.67}, "how_its_cells_were_made": "The learned potential PET-MAD-S 1.6 cooled 6 melts of about 102 atoms (starting temperature 3400 to 3700 K) at 75 to 230 K/ps, with its pressure corrected to DFT's, to 45% of their starting temperature, and then to 300 K in a few ps. VASP, in r²SCAN+rVV10 without spin, then relaxed each glass's atoms and volume at 0 K. Springs kept the hot anions from pairing. So fast a quench leaves more disorder than a real glass has, and the composition may really crystallise or unmix.", "cell": "Number 5 of 6. One cell's values scatter about the glass's.", "atoms_in_the_cell": {"O": 68, "Sn": 26, "Zr": 8}, "structure": {"method": "A learned potential's quench, last relaxed in r²SCAN+rVV10 by our DFT code.", "cubic_cell_side_angstrom": 10.933, "positions_angstrom": {"O": [[0.28, 6.99, 8.1], [5.19, 2.22, 6.96], [1.63, 1.97, 3.36], [3.83, 4.72, 0.01], [2.15, 10.1, 3.82], [1.48, 0.83, 6.34], [2.37, 5.81, 4.96], [7.15, 1.7, 9.07], [2.97, 2.78, 8.53], [5.64, 9.14, 1.14], [6.84, 6.91, 3.16], [9.69, 3.34, 2.69], [1.09, 9.69, 7.75], [8.8, 2.89, 10.83], [8.12, 9.04, 8.73], [8.41, 10.45, 0.37], [5.84, 3.92, 8.71], [6.13, 10.55, 10.03], [3.02, 2.26, 1.04], [3.44, 8.59, 9.55], [9.71, 4.63, 8.27], [10.88, 2.46, 7.53], [6.39, 2.59, 4.87], [4.51, 8.04, 4.32], [8.25, 7.95, 5.94], [4.28, 2.38, 3.12], [0.02, 8.68, 10.27], [3.62, 4.95, 2.68], [5.27, 5.14, 5.43], [9.62, 8.22, 3.79], [6.17, 7.57, 9.45], [6.62, 4.1, 2.19], [6.61, 10.61, 6.7], [5.56, 6.4, 0.9], [1.19, 4.44, 1.97], [8.05, 3.1, 7.13], [1.01, 0.47, 9.78], [7.23, 5.14, 10.42], [0.75, 8.46, 5.27], [8.1, 4.59, 4.87], [8.31, 7.55, 0.52], [3.97, 10.67, 6.16], [0.82, 3.43, 10.24], [0.85, 7.14, 2.21], [0.63, 3.49, 5.12], [7.28, 5.61, 7.61], [4.72, 0.07, 3.81], [1.75, 6.4, 10.24], [2.59, 7.85, 6.87], [10.44, 10.68, 4.04], [9.18, 5.97, 2.35], [5.58, 8.03, 6.62], [7.21, 9.93, 4.11], [10.54, 9.39, 1.64], [3.28, 7.67, 1.59], [2.91, 10.48, 1.05], [9.54, 0.44, 9.2], [10.19, 5.83, 5.54], [3.8, 0.68, 9.61], [7.58, 1.49, 2.29], [9.21, 2.15, 4.84], [10.76, 1.37, 1.31], [5.62, 2.35, 0.13], [10.24, 5.49, 10.9], [4.26, 5.99, 8.0], [1.39, 4.8, 7.38], [3.22, 3.05, 5.39], [9.38, 10.73, 6.69]], "Sn": [[10.26, 7.36, 0.92], [7.78, 3.01, 3.54], [0.97, 6.61, 6.2], [6.37, 3.96, 6.48], [4.26, 9.93, 10.68], [2.43, 5.94, 1.21], [7.86, 0.05, 8.1], [4.67, 1.64, 5.1], [4.67, 3.55, 1.52], [10.61, 1.65, 3.47], [5.07, 2.07, 8.94], [8.91, 9.74, 5.0], [2.18, 4.01, 3.83], [2.23, 1.95, 10.22], [1.83, 2.87, 6.81], [10.45, 10.63, 0.07], [0.06, 0.47, 7.8], [10.51, 3.59, 0.91], [7.41, 5.83, 1.39], [5.05, 7.63, 2.43], [0.59, 8.92, 3.3], [7.18, 8.93, 10.63], [1.6, 8.21, 9.04], [2.18, 9.82, 5.97], [7.21, 7.58, 7.65], [0.47, 5.2, 9.16]], "Zr": [[8.57, 6.56, 4.3], [4.17, 6.61, 6.09], [9.76, 3.86, 6.19], [8.04, 3.86, 9.11], [5.22, 5.73, 9.69], [5.6, 9.62, 5.24], [7.44, 1.35, 0.39], [3.1, 0.69, 2.62]]}}, "density": {"method": "The volume that VASP's r²SCAN+rVV10 gave after the learned potential's quench.", "known_error": "It was 4% from the measured density (root mean square) in 45 oxide glasses and dense films.", "g_per_cm3": 6.23}, "thermal_conductivity": {"method": "Calculated by the harmonic theory of Allen and Feldman, in r²SCAN+rVV10 without spin, by our plane-wave PAW DFT code. That relaxed the cell's atoms again at its volume, to 0.003 eV/Å, and found its force constants by perturbation theory, at 500 eV and Γ. They were interpolated to 4×4×4 wavevectors, with the long-ranged forces of the Born charges. A mode's diffusivity sums its couplings to the others by the heat flux, and we gave that sum's delta function a Gaussian's standard deviation of 1.1 meV, which is four spacings of the lower half of the modes. The modes have Bose–Einstein statistics, and the structure is frozen at every temperature. Anharmonicity, the long free paths of sound waves, any electrons' heat and a film's interfaces are left out.", "known_error": "It usually reads low, and it failed its check on films. For about 55 bulk oxide glasses at room temperature, it gave a median 0.8 of the measured value, and 0.65 to 1.1 for eight in ten. About a quarter of those were measured as diffusivities, which we multiplied by our own heat capacities. For 19 oxide and nitride films the median was 0.8 too, but that range was 0.5 to 1.6, and it predicted the changes between one laboratory's films no better than assuming none. In–Zn and In–Ga–Zn oxides read 0.45 to 0.75, and no oxide of Hf or Zr could be checked. Other temperatures are nearly unchecked, and the cold values can be much lower still, as Si₃N₄'s was at 100 K.", "at_300_k_w_per_m_k": 0.856, "along_x_y_and_z_at_300_k_w_per_m_k": [0.81, 0.825, 0.935], "by_temperature_w_per_m_k": {"100 K": 0.443, "150 K": 0.603, "200 K": 0.718, "250 K": 0.799, "300 K": 0.856, "400 K": 0.928, "500 K": 0.967, "600 K": 0.99}}, "dielectric_response": {"method": "Perturbation theory in r²SCAN+rVV10 by our DFT code, on a shifted 2×2×2 mesh, with the ions' part from the harmonic modes at Γ. One soft mode can dominate that part in a cell.", "known_error": "These weren't themselves checked against measurements. In 356 oxide cells both constants were a median 2% above those of a method in VASP, whose static constant erred by about 25% against measured oxides. That one was 1.6 to 1.8 times too high for five of nine films with much La or Zr, and only 0.4 to 0.6 of the four highest measured constants, those of Nb₂O₅, SrTa₂O₆, LaLuO₃ and a bismuth borate.", "electronic_dielectric_constant": 4.32, "static_dielectric_constant": 17.4, "mean_born_charges_e": {"O": -2.19, "Sn": 4.2, "Zr": 5.0}}, "notes_on_the_results": {"remarks": ["2 of the 6 melts showed Bragg peaks at first, and ended amorphous only when cooled again, faster."]}, "run_times": ["r²SCAN+rVV10 relaxation, perturbation theory with a field and Allen–Feldman sums in our DFT code (102 atoms): 629 s on 16 vCPUs (AMD EPYC)."]}